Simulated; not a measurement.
{"formula": "Pt2InGe2", "space_group": "C2/m", "property": "orbital make-up of the electronic states", "method": {"name": "r²SCAN, with Löwdin's projections of the states", "program": "our DFT code", "known_error": "In our tests on 61 crystals, our DFT code and VASP agreed within 0.05 eV on a centre and 1 point on a share nine times in ten, but another choice of orbitals often changes a share by 10 to 60% of itself, and typically moves a centre by 0.1 eV, or by 0.3 for an early metal's d and 0.7 for a metal's p."}, "notes": ["Our DFT code projects the states on free atoms' orbitals, made orthogonal by Löwdin's method, and our own script averages over energy, so counts and shares are approximate.", "A shell's centre is the mean energy of the middle 80% of its filled states, over all its element's atoms, and its marks are the means around their 10% and 90% points. Its count includes its share of the bonds, so a formally empty shell has one too.", "Energies are from the Fermi level, and states are counted down to −12 eV, or −17 for In 5s, In 5p, Ge 4s and Ge 4p. A shell may have gaps between its marks, so its centre is a mean and needn't be a level. Weight in a distant band can pull a mark far out, and the centre too.", "Densities of states are of both spins, and are converged to about 5%, except beside narrow peaks and in dips. Those at the Fermi level are averaged over about 0.1 eV, so beside a steep edge they take in its tail.", "The rest of the states lies in shells that aren't named, such as most elements' outer s, or in no orbital, as between the atoms. Most metals' empty p shells aren't projected on, so their neighbours' counts and shares take in part of that weight.", "These states are calculated without spin–orbit coupling, which would split In 5p and Pt 5d."], "structure": {"cell": {"a": 5.834, "b": 7.023, "c": 4.887, "beta": 112.14}, "sites": [["Pt", "4g", 0, 0.2018, 0], ["In", "2c", 0, 0, 0.5], ["Ge", "4i", 0.399, 0, 0.2219]], "relaxed_in": "r²SCAN", "starting_structure": "a calculated one from the Alexandria database"}, "values": {"filled_shells": {"Pt 5d": {"electrons_per_atom": 9.0, "centre_eV": -4.1, "lower_mark_eV": -6.3, "upper_mark_eV": -2.2}, "In 5s": {"electrons_per_atom": 1.3, "centre_eV": -5.3, "lower_mark_eV": -8.5, "upper_mark_eV": -1.2}, "In 5p": {"electrons_per_atom": 1.7, "centre_eV": -4.56, "lower_mark_eV": -10.9, "upper_mark_eV": -0.8}, "Ge 4s": {"electrons_per_atom": 1.4, "centre_eV": -9.28, "lower_mark_eV": -12.0, "upper_mark_eV": -2.7}, "Ge 4p": {"electrons_per_atom": 2.7, "centre_eV": -4.6, "lower_mark_eV": -8.6, "upper_mark_eV": -1.3}}, "states_at_the_fermi_level_per_eV_per_atom": 0.23, "mean_states_per_eV_per_atom_in_ranges_from_the_fermi_level": {"−1.5 to 0 eV": 0.3, "−0.3 to 0 eV": 0.22, "0 to 0.3 eV": 0.27, "0 to 1.5 eV": 0.38}, "shares_at_the_fermi_level_percent": {"Pt 5d": 31, "Ge 4p": 27, "In 5p": 20, "Ge 4s": 8, "In 5s": 7, "the rest": 7}, "states_at_the_fermi_level_per_eV_per_atom_of_its_element": {"Pt 5d": 0.18, "In 5s": 0.084, "In 5p": 0.22, "Ge 4s": 0.043, "Ge 4p": 0.15}}, "ground_state": {"method": "r²SCAN", "program": "our DFT code", "energy_above_hull_meV_per_atom": 109, "magnetic_order": "none"}, "notes_on_the_results": {"notes": ["Within 1.5 eV of the Fermi level the density of states, per eV and atom and averaged over about 0.1 eV, is highest (0.54) at +1.10 eV. Within 1.5 eV of the Fermi level it is lowest (0.22) at −0.30 eV."]}, "run_times": {"this_property": ["Our DFT code, r²SCAN single point with density of states (5 atoms, 8×8×8 k-mesh, 15×15×15 k-mesh for the density of states): 19 s on 16 vCPUs (AMD EPYC)."]}}